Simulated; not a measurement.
{"formula": "CeCuSn", "space_group": "P6_3mc", "property": "orbital make-up of the electronic states", "method": {"name": "r²SCAN, with Löwdin's projections of the states", "program": "our DFT code", "known_error": "In our tests on 61 crystals, our DFT code and VASP agreed within 0.05 eV on a centre and 1 point on a share nine times in ten, but another choice of orbitals often changes a share by 10 to 60% of itself, and typically moves a centre by 0.1 eV, or by 0.3 for an early metal's d and 0.7 for a metal's p."}, "notes": ["Our DFT code projects the states on free atoms' orbitals, made orthogonal by Löwdin's method, and our own script averages over energy, so counts and shares are approximate.", "A shell's centre is the mean energy of the middle 80% of its filled states, over all its element's atoms, and its marks are the means around their 10% and 90% points. Its count includes its share of the bonds, so a formally empty shell has one too.", "Energies are from the Fermi level, and states are counted down to −12 eV, or −17 for Ce 5d, Sn 5s and Sn 5p. A shell may have gaps between its marks, so its centre is a mean and needn't be a level. Weight in a distant band can pull a mark far out, and the centre too.", "Densities of states are of both spins, and are converged to about 5%, except beside narrow peaks and in dips. Those at the Fermi level are averaged over about 0.1 eV, so beside a steep edge they take in its tail.", "The rest of the states lies in shells that aren't named, such as most elements' outer s, or in no orbital, as between the atoms. Most metals' empty p shells aren't projected on, so their neighbours' counts and shares take in part of that weight.", "The d shell of Ce is wide enough to take in part of the neighbours' states, so its weight in the filled states and at the Fermi level can be too high.", "These states are calculated without spin–orbit coupling, which would split Ce 4f and Sn 5p.", "The remaining notes are on the crystal's structure and ground state.", "r²SCAN leaves the 4f electron of trivalent Ce at the Fermi level, which can make an insulator a metal. A partly filled 4f shell has several states in r²SCAN, and a calculation can end in one that is up to 0.1 eV per atom above the lowest.", "r²SCAN can give a metal moments that are too large, or that the real one lacks, and can choose the wrong order."], "values": {"filled_shells": {"Ce 5d": {"electrons_per_atom": 2.2, "centre_eV": -2.37, "lower_mark_eV": -6.4, "upper_mark_eV": -0.7}, "Ce 4f": {"electrons_per_atom": 1.2, "centre_eV": -0.48, "lower_mark_eV": -1.5, "upper_mark_eV": -0.3}, "Cu 3d": {"electrons_per_atom": 9.7, "centre_eV": -3.14, "lower_mark_eV": -3.6, "upper_mark_eV": -2.5}, "Sn 5s": {"electrons_per_atom": 1.4, "centre_eV": -7.58, "lower_mark_eV": -8.2, "upper_mark_eV": -4.6}, "Sn 5p": {"electrons_per_atom": 3.1, "centre_eV": -2.17, "lower_mark_eV": -4.2, "upper_mark_eV": -0.9}}, "states_at_the_fermi_level_per_eV_per_atom": 0.046, "mean_states_per_eV_per_atom_in_ranges_from_the_fermi_level": {"−1.5 to 0 eV": 0.83, "−0.3 to 0 eV": 0.28, "0 to 0.3 eV": 0.18, "0 to 1.5 eV": 2.08}, "shares_at_the_fermi_level_percent": {"Ce 5d": 42, "Ce 4f": 25, "Sn 5p": 20, "Cu 3d": 7, "the rest": 6}, "states_at_the_fermi_level_per_eV_per_atom_of_its_element": {"Ce 5d": 0.058, "Ce 4f": 0.035, "Cu 3d": 0.01, "Sn 5s": 0.0, "Sn 5p": 0.027}}, "structure": {"cell": {"a": 4.594, "c": 7.778}, "sites": [["Ce", "2a", 0, 0, 0], ["Cu", "2b", "1/3", "2/3", 0.2006], ["Sn", "2b", "1/3", "2/3", 0.7661]], "relaxed_in": "r²SCAN", "starting_structure": "a calculated one from the Materials Project"}, "ground_state": {"method": "r²SCAN", "program": "our DFT code", "energy_above_hull_meV_per_atom": 0, "magnetic_order": "antiferromagnetic"}, "notes_on_the_results": {"notes": ["Within 1.5 eV of the Fermi level the density of states, per eV and atom and averaged over about 0.1 eV, is highest (6.25) at the upper end of that range. Within 1.5 eV of the Fermi level it is lowest (0.044) at −0.05 eV."]}, "run_times": {"this_property": ["Our DFT code, r²SCAN single point with density of states (12 atoms, 200 k-points, 1,134-point k-mesh for the density of states, spin-polarised): 2.4 min on 16 vCPUs (AMD EPYC)."]}}